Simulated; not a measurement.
{"formula": "K2CaHgCl6", "space_group": "R3", "property": "spin–orbit splittings at the band edges", "method": {"name": "r²SCAN with spin–orbit coupling", "program": "dft", "known_error": "In our tests on 11 semiconductors with no atom heavier than tellurium, r²SCAN's split-off energies were typically 5% under the measured ones (in Carrier and Wei, arXiv:cond-mat/0403409), while its gaps are usually too narrow, and its spin splittings have had only one test against measurement (Sakano et al., arXiv:1205.3005)."}, "notes": ["The bands, and so the gap, were made self-consistent with spin–orbit coupling, with no atom moved.", "Coordinates of k are in the reciprocal axes of the conventional cell.", "The remaining notes are on the crystal's structure and ground state.", "The gap of a halide in r²SCAN+rVV10 is typically 25 to 35% too narrow, by our tests."], "values": {"r²SCAN_gap_without_the_coupling_eV": 3.39, "r²SCAN_gap_with_the_coupling_eV": 3.36, "valence_top_at": "zone-boundary point k = (0.5, 0, 0.5)", "conduction_bottom_at": "Γ", "valence_spin_splitting_meV": 0, "valence_spin_splitting_coefficient_α_eV_Å": "under 0.05", "conduction_spin_splitting_meV": 0, "conduction_spin_splitting_coefficient_α_eV_Å": "under 0.05"}, "structure": {"cell": {"a": 7.408, "c": 17.776}, "sites": [["K", "3a", 0, 0, 0], ["K", "3a", 0, 0, 0.4955], ["Ca", "3a", 0, 0, 0.7291], ["Hg", "3a", 0, 0, 0.2299], ["Cl", "9b", 0.0817, 0.3391, 0.3056], ["Cl", "9b", 0.0847, 0.7398, 0.8066]], "relaxed_in": "r²SCAN+rVV10", "starting_structure": "a calculated one from the Alexandria database"}, "ground_state": {"method": "r²SCAN+rVV10", "program": "dft", "energy_above_hull_meV_per_atom": 44, "magnetic_order": "none"}, "notes_on_the_results": {"notes": ["Without the coupling, neither edge is a threefold level that lies clear of the other bands, so no split-off energy is given.", "Spins at the valence edge: the band's two branches lie within 1 meV of each other. Near the zone-boundary point k = (0.5, 0, 0.5) they have no splitting that is linear in k, or one with a coefficient under 0.05 eV Å. The fit gives about 0.034, which is too small to be resolved here.", "Spins at the conduction edge: the band's two branches lie within 1 meV of each other. Near Γ they have no splitting that is linear in k, or one with a coefficient under 0.05 eV Å."]}, "run_times": {"this_property": ["r²SCAN single point, 2 runs (10 atoms): 12 s (50 k-points) and 19 s (5×5×5 k-mesh) on 4 vCPUs (Intel Xeon).", "r²SCAN single point with band energies, 2 runs (10 atoms, 50 k-points): 9 s (bands at 10 k-points) and 19 s (bands at 41 k-points) on 4 vCPUs (Intel Xeon).", "r²SCAN+SOC single point with band energies (10 atoms, 50 k-points, with a search for the band edges over many further k-points): 34 s on 16 vCPUs (Intel Xeon).", "Together these used 13 vCPU-minutes."]}}